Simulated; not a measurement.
{"formula": "In4Se3", "space_group": "Pnnm", "property": "point defect", "of": {"defect": "I on Se's site", "site": ["Se", "4g", 0.3609, 0.7704, 0]}, "method": {"name": "HSE06 supercell at one k-point, with the atoms held where r²SCAN+rVV10 left them after a search in PBEsol, and corrected for its size", "program": "VASP 6.6.1, with our DFT code for the band gap and the permittivities, and pydefect 0.10.1 for the correction", "known_error": "Twenty donors' levels were 0.13 eV from measured ones on average, but the eight deeper than 0.1 eV were 0.3 off and the worst 1.2."}, "notes": ["Only the nearest neighbours are listed, so longer bonds may be left out.", "A shallow level's depth isn't the hybrid's own, since the model takes its mass and permittivity from the study in r²SCAN."], "caution": "Some of these results are doubtful; see the notes after them.", "values": {"host_band_gap_eV": 0.6, "stable_charges": [1, 0], "transition_levels": [{"charges": "+1/0", "above_valence_band_eV": 0.6, "below_conduction_band_eV": 0.0, "kind": "shallow donor"}]}, "structure": {"cell": {"a": 12.369, "b": 15.302, "c": 4.099}, "sites": [["In", "4g", 0.0251, 0.1865, 0], ["In", "4g", 0.1048, 0.4253, 0], ["In", "4g", 0.1434, 0.0327, 0], ["In", "4g", 0.1607, 0.7099, 0], ["Se", "4g", 0.3432, 0.4241, 0], ["Se", "4g", 0.3484, 0.0957, 0], ["Se", "4g", 0.3609, 0.7704, 0]], "relaxed_in": "r²SCAN+rVV10", "starting_structure": "a calculated one from the Materials Project"}, "ground_state": {"method": "r²SCAN+rVV10", "program": "our DFT code", "energy_above_hull_meV_per_atom": 9, "magnetic_order": "none"}, "notes_on_the_results": {"notes": ["Charges from +1 to −1 were calculated, in a supercell of 84 atoms whose images lie 12.3 Å apart. There, at one mean-value k-point, away from Γ, VASP relaxed 13 defect structures with PBEsol, and then, with r²SCAN+rVV10, the best at each charge that the defect held. A relaxation stops, often at its first step in the second functional, once it is predicted to gain under 4 meV more in the first or 8 meV in the second, and that gain is counted. One that runs out of steps may have up to 50 meV left. The size correction (after Kumagai and Oba) uses a static permittivity of 22 to 31 by axis, from our DFT code's perturbation theory with r²SCAN. That functional gives this crystal a direct gap of only 0.44 eV, so the permittivity is a rough one, from a coarse k-mesh that avoids the points of high symmetry. Of three sites it is on the one that is lowest at a charge of +1, by 0.03 and 0.18 eV in PBEsol. Its other charges were started only there, and on another site its levels may differ.", "VASP then ran HSE06 on two of the defect's structures and on the perfect cell, with the atoms held. Those are the states that were stable in r²SCAN or might become so, and the hybrid hasn't tested any other charge. The valence-band top is the perfect cell's highest level, moved by r²SCAN's step from its k-point to the true top, and the gap of 0.6 eV is HSE06's by our DFT code.", "As the Fermi level rises through the gap, the defect's charge goes from +1 to 0. (+1/0) is shallow: no deeper state of its electron was found, and a hydrogen-like model with a calculated band mass of 0.18 free-electron masses binds it by under 0.01 eV. No negative state was found to be stable in the gap.", "Counting from the valence-band top, the study from r²SCAN+rVV10's energies, in the same gap, has (+1/0) shallow, under 0.01 eV from the conduction-band bottom by a hydrogen-like model.", "At a charge of +1, it has 5 In at 2.94 to 3.42 Å, where Se had 5 In at 2.64 to 3.16 Å.", "In HSE06 some of the charge is in a band at a charge of 0, so that state is left out.", "At a charge of −1 the extra electrons spread widely from each of the search's usual starting structures that settled in PBEsol, whose conduction band lies too low. So four distorted starting structures were relaxed again at a k-point where that band lies 0.48 eV higher. The lowest structure that kept those electrons localised was relaxed in r²SCAN+rVV10 at the usual k-point, and kept them there too.", "These further numbers aren't settled. A state at a charge of 0 isn't counted, since some of the charge is in a band. If it is counted, then by HSE06's own states, at +1 and 0, (+1/0) lies 0.57 eV inside the conduction band. The energy of so spread an electron depends on the cell. At its one k-point, the perfect crystal's lowest empty level lies 0.71 eV above the conduction-band bottom, and the electron gains up to 0.06 eV by exchange with itself.", "The remaining notes are on the crystal's structure and ground state.", "In r²SCAN+rVV10, a gap as narrow as this crystal's is often half the real one, or less."]}, "run_times": {"this_property": ["Our DFT code, r²SCAN single point (28 atoms, 12 k-points): 23 s on 4 vCPUs (AMD EPYC).", "Our DFT code, r²SCAN single point (28 atoms, 60 k-points): 19 s on 16 vCPUs (AMD EPYC).", "Our DFT code, r²SCAN single point with band energies, 4 runs (28 atoms, 32 k-points): from 16 s (bands at 7 k-points) to 42 s (bands at 70 k-points) on 16 vCPUs (AMD EPYC), summing to 95 s.", "Our DFT code, r²SCAN single point with band energies (28 atoms, 24 k-points, bands at 4 k-points): 49 s on 4 vCPUs (Intel Xeon Platinum 8488C).", "Our DFT code, HSE06 single point with band energies (28 atoms, 12 k-points, bands at 3 k-points): 3.5 min on 32 vCPUs (Intel Xeon).", "Our DFT code, r²SCAN DFPT permittivity and Born charges with their ground state (28 atoms, 12 k-points): 12 min on 16 vCPUs (AMD EPYC).", "Our DFT code, r²SCAN DFPT Γ-point phonons with their ground state (28 atoms, 12 k-points): 4.1 min on one H100 GPU.", "pydefect, finite-size charge corrections, 14 runs: 2 to 3 s each on 4 vCPUs, summing to 31 s.", "Its runs, timed or not, include those on the perfect crystal, and the semilocal search for the defect's structures."]}}